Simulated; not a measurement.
{"formula": "Ba7Bi4O", "space_group": "C2/m", "property": "Seebeck coefficient against doping and temperature", "of": {"carriers": "holes"}, "method": {"name": "Boltzmann equation at a constant relaxation time, on HSE06's bands with spin–orbit coupling, as our own script fitted them to its levels and r²SCAN's", "program": "The DFT code and BoltzTraP2 26.3.1", "known_error": "In our tests on 16 doped crystals with gaps under 1 eV in r²SCAN, it missed 66 measured coefficients by 20 μV/K in the median, and nine in ten by under 70. Our checks add no k-points between the lines that a note describes, so a value can occasionally be off by several times what they show, above all where many bands cross near an edge, as in a supercell."}, "notes": ["Each mass is that of one parabolic band with as many holes and the same conductivity or Seebeck coefficient. Those are of the holes alone, and count the undoped crystal's own among them.", "The values without an axis are for grains of all orientations side by side. In so low a symmetry the axes are the conductivity's principal ones, which are found anew at each doping and temperature.", "While one sign of carrier conducts, the coefficient depends on how the relaxation time changes with energy, and not on its length. The second set of values has scattering in proportion to the density of states, which in doped crystals missed measurements by more, nearly always falling short, and sometimes had the wrong sign.", "The highest power factor is sought among the dopings of 10¹⁷ to 10²¹ per cm³ that give the coefficient the carriers' own sign, and leave the Fermi level within 0.5 eV of the gap.", "Doping only moves the Fermi level in the static crystal's bands, which is crude at 10²¹ per cm³. Phonon drag and polarons are left out, and whether the crystal can be so doped or so heated isn't calculated.", "The remaining notes are on the crystal's structure and ground state.", "Without spin–orbit coupling, the gap in r²SCAN+rVV10 of a compound of Pb, Bi or Po can be far wider than the real one, as it is in PbTe and Bi₂Te₃.", "With spin–orbit coupling a gap in r²SCAN+rVV10 is usually too narrow, so it needn't be nearer the real one than the gap without."], "caution": "Some of these results are doubtful; see the notes after them.", "values": {"net_doping_per_cm3": [1e+18, 1e+19, 1e+20, 1e+21], "seebeck_coefficient_microvolt_per_K": {"300 K": [619, 422, 229, 59], "600 K": [684, 486, 288, 86], "900 K": [133, 503, 316, 113]}, "seebeck_coefficient_with_scattering_by_density_of_states_microvolt_per_K": {"300 K": [556, 358, 166, 22], "600 K": [649, 454, 259, 86], "900 K": [-458, 427, 306, 120]}, "seebeck_coefficient_by_axis_microvolt_per_K": {"best conducting": {"300 K": [617, 419, 227, 53], "600 K": [679, 481, 282, 77], "900 K": [338, 499, 305, 98]}, "second": {"300 K": [627, 429, 237, 65], "600 K": [692, 494, 296, 96], "900 K": [-194, 519, 331, 135]}, "third": {"300 K": [616, 418, 225, 65], "600 K": [687, 489, 291, 95], "900 K": [195, 492, 320, 119]}}, "conductivity_over_relaxation_time_1e18_per_ohm_m_s": {"300 K": [0.012, 0.12, 1.1, 6.4], "600 K": [0.0064, 0.063, 0.61, 4.2], "900 K": [0.0076, 0.043, 0.42, 3.1]}, "conductivity_over_relaxation_time_by_axis_1e18_per_ohm_m_s": {"best conducting": {"300 K": [0.019, 0.19, 1.8, 10], "600 K": [0.01, 0.1, 0.96, 6.4], "900 K": [0.0095, 0.065, 0.63, 4.6]}, "second": {"300 K": [0.0091, 0.09, 0.85, 5.4], "600 K": [0.0052, 0.052, 0.5, 3.6], "900 K": [0.0071, 0.037, 0.36, 2.8]}, "third": {"300 K": [0.0073, 0.072, 0.67, 3.7], "600 K": [0.0039, 0.039, 0.37, 2.6], "900 K": [0.0062, 0.027, 0.26, 2.0]}}, "undoped_seebeck_coefficient_microvolt_per_K": {"600 K": -697, "900 K": -510}, "undoped_seebeck_coefficient_with_scattering_by_density_of_states_microvolt_per_K": {"600 K": -879, "900 K": -582}, "undoped_seebeck_coefficient_by_axis_microvolt_per_K": {"best conducting": {"600 K": -910, "900 K": -646}, "second": {"600 K": -431, "900 K": -337}, "third": {"600 K": -666, "900 K": -472}}, "undoped_conductivity_over_relaxation_time_1e18_per_ohm_m_s": {"600 K": 0.00018, "900 K": 0.0099}, "undoped_conductivity_over_relaxation_time_by_axis_1e18_per_ohm_m_s": {"best conducting": {"600 K": 0.00023, "900 K": 0.013}, "second": {"600 K": 0.00017, "900 K": 0.0089}, "third": {"600 K": 0.00014, "900 K": 0.0075}}, "undoped_carriers_of_each_sign_per_cm3": {"600 K": 4800000000000000.0, "900 K": 3.8e+17}, "fermi_level_below_the_valence_band_top_eV": {"300 K": [-0.13, -0.07, -0.01, 0.08], "600 K": [-0.32, -0.2, -0.08, 0.06], "900 K": [-0.52, -0.35, -0.17, 0.03]}, "conductivity_mass_in_electron_masses": {"300 K": [2.4, 2.4, 2.6, 4.4], "600 K": [4.4, 4.4, 4.6, 6.7], "900 K": [6.6, 6.6, 6.8, 9.0]}, "seebeck_mass_in_electron_masses": {"300 K": [2.7, 2.7, 2.6, 2.0], "600 K": [2.2, 2.2, 2.1, 1.5], "900 K": [1.8, 1.8, 1.8, 1.4]}, "highest_power_factor_over_relaxation_time_1e10_W_per_m_K2_s": {"300 K": 6.2, "600 K": 6.3, "900 K": 5.8}, "doping_at_that_power_factor_per_cm3": {"300 K": 2e+20, "600 K": 3e+20, "900 K": 4e+20}, "seebeck_coefficient_at_that_power_factor_microvolt_per_K": {"300 K": 178, "600 K": 195, "900 K": 199}, "gap_of_these_bands_eV": 1.09}, "structure": {"cell": {"a": 18.306, "b": 5.809, "c": 12.492, "beta": 127.83}, "sites": [["Ba", "2a", 0, 0, 0], ["Ba", "4i", 0.1411, 0, 0.5367], ["Ba", "4i", 0.2907, 0, 0.1395], ["Ba", "4i", 0.4318, 0, 0.7636], ["Bi", "4i", 0.0806, 0, 0.7864], ["Bi", "4i", 0.2215, 0, 0.3361], ["O", "2b", 0, 0.5, 0]], "relaxed_in": "r²SCAN+rVV10", "starting_structure": "a calculated one from the Alexandria database"}, "ground_state": {"method": "r²SCAN+rVV10", "program": "dft", "energy_above_hull_meV_per_atom": 110, "magnetic_order": "none"}, "notes_on_the_results": {"notes": ["The bands are r²SCAN's, corrected by a fit to HSE06's own levels at 48 k-points. Near the edges the fit misses a point that is left out of it by about 6 meV, on average.", "The bands have a gap of 1.09 eV, against a gap of 0.96 eV in r²SCAN with spin–orbit coupling.", "Within 0.3 eV of their top, the valence bands have maxima at a point near k = (0, 0.17, 0) (2 valleys) and at the zone-boundary point k = (0.5, 0.5, −0.5) (one valley, 0.29 eV lower). Here k is in the reciprocal axes of the conventional cell. Valleys with a barrier of under 15 meV between them count as one. Where two bands cross, the interpolation can make the crossing look like a valley.", "The sums count the calculated bands' states within 1.2 eV of the band edges, with BoltzTraP2's limit on the Fermi function's argument (fd._FD_XMAX) set to 60. For the second set, our script finds the mean squared velocity at each energy in bins of 0.005 meV, on up to eight randomly shifted k-meshes.", "BoltzTraP2 interpolated the bands from 555 k-points that symmetry leaves distinct, and misses further points near the edges by about 1 meV. The crystal's lattice planes lie up to 9.9 Å apart, so each k-point near a band edge was put on a line of 12 across the zone, at right angles to those planes. As a check, the sums were repeated with lines of half as many, and with a Fourier series that is smoother from one line to the next, each time with other random shifts. That changes the given tables of Seebeck coefficients and conductivities by 1% or less, with a coefficient's size taken as at least 86 μV/K and at most 500.", "The undoped crystal's own electrons and holes change the coefficient by 10 μV/K or more up to 10¹⁹ per cm³ at 900 K, and the second set's often at heavier doping and lower temperature too. Those values hang on the gap, and on giving electrons and holes the same relaxation time.", "The undoped values hang on the gap, and the coefficient above all on the assumption that electrons and holes have the same relaxation time. At 600 K they hold only for a perfect crystal, since a real one's defects can outnumber so few carriers. At 300 K so few carriers cross the gap that they aren't given."]}, "run_times": {"this_property": ["r²SCAN single point, 2 runs (12 atoms): 13 s (24 k-points) and 30 s (81 k-points) on 4 vCPUs (AMD EPYC).", "r²SCAN single point with band energies (12 atoms, 24 k-points, bands at 66 k-points): 10 s on 16 vCPUs (AMD EPYC).", "r²SCAN single point with band energies (12 atoms, 24 k-points, bands at 23 k-points): 23 s on 4 vCPUs (AMD EPYC).", "r²SCAN+SOC single point with band energies, 8 runs (12 atoms, 24 k-points): from 16 s (bands at 6 k-points) to 1.9 min (bands at 73 k-points) on 16 vCPUs (Intel Xeon), summing to 6.8 min.", "Gaussian-process model of a hybrid's correction to the bands, 4 runs: 2 s each on 4 vCPUs, summing to 8 s.", "HSE06+SOC single point with band energies, 4 runs (12 atoms, 12 k-points, light settings): from 69 s to 2.9 min (both of those: bands at 12 k-points) on 32 vCPUs, summing to 9.1 min.", "r²SCAN+SOC single point with band energies, 4 runs (12 atoms, 24 k-points): from 58 s to 2.6 min (both of those: bands at 98 k-points) on 16 vCPUs (Intel Xeon), summing to 6.6 min.", "BoltzTraP2, band interpolation and Boltzmann transport, 3 runs (12 atoms, 13 bands): from 13 s to 33 s (both of those: 555 irreducible k-points) on 4 vCPUs (AMD EPYC), summing to 76 s.", "BoltzTraP2, band interpolation and search for valleys (12 atoms, 13 bands, 170 irreducible k-points): 6 s on 4 vCPUs (AMD EPYC).", "Together these used 8.7 vCPU-hours."]}}